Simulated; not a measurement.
{"formula": "YPt4Zn2Al", "space_group": "R-3m", "property": "Bader charges", "method": {"name": "r²SCAN, with Bader's analysis of the density", "program": "our DFT code", "known_error": "In our tests on over 100 crystals, our DFT code's and VASP's mean charges of an element differed by 0.01 e in the median, and by about 0.3 e at most, in perchlorates, where our DFT code's match a calculation with all the electrons."}, "notes": ["Sites are numbered by element in the order of the structure's list, and are given only where an element's atoms differ by 0.05 e or more.", "A Bader charge is not an oxidation state: in a salt it's usually smaller, and in an alloy it also counts how the atoms share the space.", "Our own script averages the atoms' charges, and gives any maximum of the density on a bond between two like atoms of a non-metal or metalloid to those atoms.", "Electrons between the atoms, as in an electride, count as an atom's unless the density has a maximum there.", "The values leave out spin–orbit coupling."], "structure": {"cell": {"a": 4.326, "c": 24.384}, "sites": [["Y", "3a", 0, 0, 0], ["Pt", "6c", 0, 0, 0.1328], ["Pt", "6c", 0, 0, 0.4001], ["Zn", "6c", 0, 0, 0.2469], ["Al", "3b", 0, 0, 0.5]], "relaxed_in": "r²SCAN", "starting_structure": "a calculated one from the Alexandria database"}, "values": {"mean_charges_e": {"Y": 1.86, "Pt": -1.28, "Zn": 0.53, "Al": 2.21}, "charges_of_unlike_sites_e": {"Pt1": -1.12, "Pt2": -1.45}, "mean_basin_volumes_Å3": {"Y": 14.3, "Pt": 22.4, "Zn": 11.7, "Al": 4.6}}, "ground_state": {"method": "r²SCAN", "program": "our DFT code", "energy_above_hull_meV_per_atom": 73, "magnetic_order": "none"}, "run_times": {"this_property": ["Our DFT code, r²SCAN single point with Bader charges (8 atoms, 722 k-points): 19 s on 4 vCPUs (AMD EPYC)."]}}